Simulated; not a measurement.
{"formula": "Ni3P2Se8", "space_group": "P-3m1", "property": "relaxed structure and formation energy", "method": {"name": "r²SCAN+rVV10", "program": "dft", "known_error": "On layered crystals in our tests, it missed measured formation enthalpies by 0.08 eV per atom and volumes by 1.9% on average. Its competing phases and elements may have used any of our builds. Put on one zero, their energies agreed within 0.13 meV per atom in nine of ten, but about one magnetic run in fifty ended in another state."}, "notes": ["A learned potential took the relaxation's first steps, and DFT finished it. No distortion of lower symmetry was looked for, except any that an order of spins or orbitals brings, so the crystal may be unstable against one.", "The hull is built from a list of measured and predicted phases of these elements, in the same method. Most of those were relaxed by a learned potential and then loosely by DFT, which in a few left the potential's cell as it was.", "In our tests the cohesive energies of 22 transition metals missed by 0.4 eV per atom on average, and a compound carries its elements' errors in proportion.", "A label such as Se1 counts that element's sites, in the structure's order.", "Our list of phases has no other structure of this formula, so none was compared."], "caution": "Some of these results are doubtful; see the notes after them.", "values": {"formation_energy_eV_per_atom": -0.176, "energy_above_hull_meV_per_atom": 121, "cohesive_energy_eV_per_atom": 3.52, "band_gap_eV": 0.55, "gap_is_direct": false, "least_direct_gap_eV": 0.66, "density_g_per_cm3": 4.69, "volume_Å3_per_atom": 23.68, "magnetic_order": "none", "dimensions_of_bonding": 2, "is_polar": false, "nearest_neighbours_Å": {"P–Se": 2.09, "Ni–Se": 2.34}, "neighbours": {"Ni": "6 Se (4 at 2.34 and 2 at 3.16 Å) [NiSe₄ square]", "P": "4 Se (1 at 2.09 and 3 at 2.28 Å)", "Se1": "1 P at 2.09 Å and 3 Ni at 3.16 Å", "Se2": "1 P at 2.28 Å and 2 Ni at 2.34 Å"}, "shortest_distances_of_other_pairs_Å": {"Ni–P": 3.21, "Ni–Ni": 3.58}, "lowest_mixture_of_other_formulas": [{"formula": "NiPSe3", "space_group": "C2/m", "share_of_atoms": 0.769, "formation_energy_eV_per_atom": -0.282, "structure_is_from": "the Materials Project"}, {"formula": "NiSe2", "space_group": "Pa-3", "share_of_atoms": 0.231, "formation_energy_eV_per_atom": -0.346, "structure_is_from": "the Materials Project"}], "energy_above_that_mixture_meV_per_atom": 121}, "structure": {"cell": {"a": 7.163, "c": 6.929}, "sites": [["Ni", "3e", 0.5, 0, 0], ["P", "2d", "1/3", "2/3", 0.3543], ["Se", "2d", "1/3", "2/3", 0.6555], ["Se", "6i", 0.179, 0.821, 0.1753]], "relaxed_in": "r²SCAN+rVV10", "before_relaxation": {"source": "a calculated one from the Open Quantum Materials Database", "space_group": "P-3m1", "cell": {"a": 7.144, "c": 7.408}, "sites": [["Ni", "3e", 0.5, 0, 0], ["P", "2d", "1/3", "2/3", 0.3401], ["Se", "2d", "1/3", "2/3", 0.6236], ["Se", "6i", 0.1777, 0.8223, 0.1674]]}}, "notes_on_the_results": {"notes": ["With a gap as narrow as this crystal's, r²SCAN+rVV10 can put the wrong valley lowest, as it does in Ge.", "Through its 6 Se, Ni shares edges with 4 Ni and 2 P, and corners with 2 P. Through its 4 Se, P shares edges with 3 Ni, and corners with 3 Ni.", "The strongest bonds, judged by their lengths, form layers, and the shortest contact between those is Ni–Se at 3.16 Å.", "The formation energy is relative to ferromagnetic fcc Ni, black P (measured enthalpies usually start from red P or else from white P, which lies higher) and trigonal Se.", "No lower state came from starting with parallel spins.", "The band gap is indirect, from A to a point near k = (0, 0, 0.25). At their nearest, the two edges' k-points lie 0.23 Å⁻¹ apart. The least direct gap lies at a point near k = (0, 0, 0.33). Here k is in the reciprocal axes of the conventional cell.", "At its size, the gap in r²SCAN+rVV10 is typically 20 to 40% too narrow, by our tests, and can be under half the real one."]}, "run_times": {"relaxation_and_ground_state": ["The learned potential PET-OMat, first guess at the structure, which DFT may not use (13 atoms): 10 s on 4 vCPUs (AMD EPYC).", "r²SCAN+rVV10 single point, 4 runs (13 atoms): from 10 s (80 k-points, light settings) to 17 s (144 k-points) on 4 vCPUs (AMD EPYC), summing to 56 s.", "r²SCAN+rVV10 relaxation, 3 runs (13 atoms): from 7 s (80 k-points, 2 steps) to 13 s (4×4×4 k-mesh, 8 steps) on 16 vCPUs (AMD EPYC), summing to 29 s.", "r²SCAN+rVV10 single point with band energies, 2 runs (13 atoms, 5×5×5 k-mesh): 8 s (bands at 18 k-points) and 11 s (bands at 75 k-points) on 16 vCPUs (AMD EPYC).", "Together these used 17 vCPU-minutes."]}}